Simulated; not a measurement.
{"formula": "Ca4N2Se", "space_group": "Cmcm", "property": "band gap", "method": {"name": "HSE06, without phonons or spin–orbit coupling, but for the values that name the coupling", "program": "dft", "known_error": "In our tests on 150 semiconductors to which it gave 1 to 4 eV, HSE06 missed the measured gap by 0.3 eV on average, and was up to about 1 eV too narrow in ionic ones."}, "notes": ["Coordinates of k are in the reciprocal axes of the conventional cell."], "values": {"band_gap_eV": 1.75, "gap_type": "indirect", "valence_top_at": "zone-boundary point k = (0, 1, 0)", "conduction_bottom_at": "Γ", "least_direct_gap_eV": 1.9, "least_direct_gap_at": "Γ", "band_gap_with_spin_orbit_eV": 1.75}, "structure": {"cell": {"a": 3.726, "b": 12.219, "c": 12.126}, "sites": [["Ca", "4a", 0, 0, 0], ["Ca", "4c", 0, 0.4363, 0.25], ["Ca", "8f", 0, 0.2626, 0.6007], ["N", "8f", 0, 0.3629, 0.0684], ["Se", "4c", 0, 0.1111, 0.25]], "relaxed_in": "r²SCAN", "starting_structure": "a calculated one from the Alexandria database"}, "ground_state": {"method": "r²SCAN", "program": "dft", "energy_above_hull_meV_per_atom": 42, "band_gap_eV": 1.25, "magnetic_order": "none"}, "notes_on_the_results": {"notes": ["Spin–orbit coupling doesn't change the gap in r²SCAN on this structure, and so is taken not to change HSE06's."]}, "run_times": {"this_property": ["HSE06 single point with band energies (14 atoms, 96 k-points, bands at 1 k-point): 46 s on 16 vCPUs (AMD EPYC).", "r²SCAN+SOC single point with band energies (14 atoms, 40 k-points, with a search for the band edges over many further k-points): 33 s on 16 vCPUs (AMD EPYC).", "Together these used 21 vCPU-minutes.", "Of these, the runs added for a study of the band edges with spin–orbit coupling (methods run: r²SCAN+SOC) used 8.8 vCPU-minutes.", "A calculation may also rest on runs that weren't added for it."]}}